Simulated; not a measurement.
{"formula": "CaCuMnTe3", "space_group": "P2_1/m", "property": "relaxed structure and formation energy", "method": {"name": "r²SCAN+rVV10", "program": "dft"}, "notes": ["DFT took every step of the relaxation. No distortion of lower symmetry was looked for, except any that an order of spins or orbitals brings, so the crystal may be unstable against one.", "The values with spin–orbit coupling rest on a further run, with no atom moved and the spins started along c. All the others leave it out.", "The hull is built from a list of measured and predicted phases of these elements, in the same method. Most of those were relaxed by a learned potential and then loosely by DFT, which in a few left the potential's cell as it was.", "In our tests the cohesive energies of 22 transition metals missed by 0.4 eV per atom on average, and a compound carries its elements' errors in proportion.", "The states at the Fermi level are averaged over about 0.1 eV.", "A label such as Te1 counts that element's sites, in the structure's order.", "Our list of phases has no other structure of this formula, so none was compared.", "r²SCAN+rVV10 can give a metal moments that are too large, or that the real one lacks, and can choose the wrong order."], "caution": "Some of these results are doubtful; see the notes after them.", "values": {"formation_energy_eV_per_atom": -0.78, "energy_above_hull_meV_per_atom": 82, "cohesive_energy_eV_per_atom": 3.67, "band_gap_eV": 0.0, "states_at_fermi_level_per_eV_per_atom": 0.38, "unenhanced_sommerfeld_coefficient_mJ_per_K2_per_mol_of_atoms": 0.9, "density_g_per_cm3": 5.89, "volume_Å3_per_atom": 25.45, "magnetic_order": "ferromagnetic", "kind_of_order_is_decided_in_this_method": false, "net_moment_μB_per_formula_unit": 4.16, "formation_energy_with_spin_orbit_eV_per_atom": -0.778, "band_gap_with_spin_orbit_eV": 0.0, "states_at_fermi_level_with_spin_orbit_per_eV_per_atom": 0.36, "dimensions_of_bonding": 3, "is_polar": false, "nearest_neighbours_Å": {"Cu–Te": 2.63, "Mn–Te": 2.78, "Ca–Te": 3.17}, "neighbours": {"Ca": "7 Te (4 at 3.17, 2 at 3.24 and 1 at 3.61 Å) and 3 Cu (1 at 3.32 and 2 at 3.43 Å)", "Cu": "4 Te (1 at 2.63 and 3 at 2.64 Å), 2 Cu at 2.68 Å and 1 Ca at 3.32 Å [CuTe₄ tetrahedron, angles 101 to 119°]", "Mn": "6 Te (2 at 2.78, 2 at 2.81 and 2 at 2.91 Å) [MnTe₆ octahedron, angles 85 to 94°]", "Te1": "1 Cu at 2.63 Å, 2 Mn at 2.78 Å and 2 Ca at 3.24 Å", "Te2": "3 Mn (2 at 2.81 and 1 at 2.91 Å) and 2 Ca at 3.17 Å", "Te3": "3 Cu at 2.64 Å, 1 Mn at 2.91 Å and 3 Ca (2 at 3.17 and 1 at 3.61 Å)"}, "shortest_distances_of_other_pairs_Å": {"Cu–Mn": 3.58, "Ca–Mn": 3.94}, "lowest_mixture_of_other_formulas": [{"formula": "CuMn2Te4", "space_group": "Fd-3m", "share_of_atoms": 0.35, "formation_energy_eV_per_atom": -0.376, "structure_is_by_analogy": true}, {"formula": "CaTe", "space_group": "Fm-3m", "share_of_atoms": 0.333, "formation_energy_eV_per_atom": -1.927, "structure_is_from": "the Materials Project"}, {"formula": "Cu7Te4", "space_group": "P-3m1", "share_of_atoms": 0.183, "formation_energy_eV_per_atom": -0.071, "structure_is_from": "OQMD"}, {"formula": "MnTe", "space_group": "P4/nmm", "share_of_atoms": 0.133, "formation_energy_eV_per_atom": -0.568, "structure_is_from": "our own calculations"}], "energy_above_that_mixture_meV_per_atom": 82}, "structure": {"cell": {"a": 7.545, "b": 4.068, "c": 10.189, "beta": 102.44}, "sites": [["Ca", "2e", 0.2412, 0.25, 0.3101], ["Cu", "2e", 0.0642, 0.25, 0.5819], ["Mn", "2e", 0.6776, 0.25, 0.1561], ["Te", "2e", 0.0699, 0.25, 0.8414], ["Te", "2e", 0.5837, 0.25, 0.8638], ["Te", "2e", 0.7242, 0.25, 0.4467]], "relaxed_in": "r²SCAN+rVV10", "before_relaxation": {"source": "a calculated one from the Open Quantum Materials Database", "space_group": "P2_1/m", "cell": {"a": 7.894, "b": 4.113, "c": 9.626, "beta": 102.99}, "sites": [["Ca", "2e", 0.2066, 0.25, 0.2804], ["Cu", "2e", 0.0692, 0.25, 0.5839], ["Mn", "2e", 0.6792, 0.25, 0.1633], ["Te", "2e", 0.0907, 0.25, 0.8641], ["Te", "2e", 0.5716, 0.25, 0.862], ["Te", "2e", 0.7299, 0.25, 0.4584]]}}, "notes_on_the_results": {"notes": ["Through its 7 Te, Ca shares faces with 2 Ca and 1 Mn, edges with 2 Ca, 3 Cu and 1 Mn, and corners with 5 Cu and 8 Mn. Through its 4 Te, Cu shares edges with 3 Ca, 2 Cu and 2 Mn, and corners with 5 Ca, 2 Cu (Cu–Te–Cu 101°) and 1 Mn. Through its 6 Te, Mn shares a face with 1 Ca, edges with 1 Ca, 2 Cu and 4 Mn, and corners with 8 Ca and 1 Cu.", "The formation energy is relative to fcc Ca, fcc Cu, antiferromagnetic δ-Mn (lower in r²SCAN+rVV10 than its usual form) and trigonal Te.", "The MnTe in the mixture lies 12 meV per atom below its usual form, which is in space group P6_3/mmc (COD 1537607).", "The magnetic order is undecided, since the lowest states are too close to rank with confidence."], "on_the_method": {"known_error": "On compounds with a large volume per atom in our tests, it missed measured formation enthalpies by 0.06 eV per atom and volumes by 1.7% on average. Its competing phases and elements may have used any of our builds. Put on one zero, their energies agreed within 0.13 meV per atom in nine of ten, but about one magnetic run in fifty ended in another state."}}, "run_times": {"relaxation_and_ground_state": ["The learned potential PET-OMat, first guess at the structure, which DFT may not use (12 atoms): 8 s on 4 vCPUs (Intel Xeon).", "r²SCAN+rVV10 single point, 2 runs (12 atoms, 36 k-points, spin-polarised): 20 to 21 s each on 4 vCPUs (AMD EPYC).", "r²SCAN+rVV10 single point, 33 runs (spin-polarised): from 12 s (12 atoms, 168 k-points, light settings) to 77 s (48 atoms, 40 k-points, light settings) on 16 vCPUs (AMD EPYC), summing to 16 min.", "r²SCAN+rVV10 relaxation, 6 runs (spin-polarised): from 9 s (12 atoms, 48 k-points, 2 steps) to 2.6 min (24 atoms, 160 k-points, 6 steps) on 16 vCPUs, summing to 5.0 min.", "r²SCAN+rVV10 single point with band energies (12 atoms, 320 k-points, bands at 218 k-points, spin-polarised): 43 s on 16 vCPUs (AMD EPYC).", "r²SCAN+rVV10 single point with density of states (12 atoms, 72 k-points, 576-point k-mesh for the density of states, spin-polarised): 25 s on 16 vCPUs (AMD EPYC).", "r²SCAN+rVV10+SOC single point with density of states (12 atoms, 72 k-points, 576-point k-mesh for the density of states): 98 s on 16 vCPUs (AMD EPYC).", "Together these used 6.5 vCPU-hours."]}}